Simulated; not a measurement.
{"formula": "LiPr2(CN2)2F3", "space_group": "C2/c", "property": "lattice thermal conductivity", "of": {"temperature_K": 300}, "method": {"name": "the phonons' Boltzmann equation with three-phonon, four-phonon and isotope scattering, and wave-like tunnelling between branches, on forces from r²SCAN", "program": "Our DFT code, and phono3py 4.13, with our own scripts for the force constants, the four-phonon rates and the isotopes' scattering", "known_error": "In our test of r²SCAN near 300 K on 44 crystals that are bonded in three dimensions, it lay typically 13% above single crystals' measured values and 50% above polycrystals', and one in ten was off by a factor of 2. Our first tests had four-phonon rates from the quartic constants alone. With this record's method, on r²SCAN's or r²SCAN+rVV10's forces from our DFT code, 68 crystals' conductivities near 300 K lay a median of 12% above their measured values, and missed them by a factor of 1.3 on average. Most of those have no molecular ion."}, "notes": ["The crystal is taken as perfectly ordered, and any mixing of its elements on one kind of site, as in a solid solution, would usually lower the conductivity, and greatly if their masses differ widely.", "The conductivity is a mean over directions, for the perfect lattice as it is at 0 K, whether or not that survives to this temperature.", "The force constants were fitted to the forces in 70 randomly displaced supercells, with Born charges found by perturbation theory in our DFT code with r²SCAN.", "The strongest bonds set the cubic forces' share, which says little of a loosely held atom.", "The carriers' medians are weighted by the heat that each mode carries, and that of the free path needn't be the product of the other two. These medians follow whichever modes still carry the heat, so more scattering can raise them.", "Branches are counted from the lowest at each wavevector.", "The phonons' mesh has 210 wavevectors, and a listed mode's share of the heat is that of all its equivalent wavevectors together. The modes nearest Γ also stand for the longer waves that the mesh misses, so their shares, and those of the lowest frequencies, depend on the mesh. The four-phonon rates are sampled at random, so the lifetime and share of a mode that is scattered mostly that way can be far off.", "Tunnelling between branches is in the conductivity, and is left out of the shares of the heat and of the medians.", "The 4f levels of Pr, which scatter phonons and hold heat in a real crystal, are left out.", "An element's sites are numbered in the order in which the structure lists them.", "Wavevectors q are in the reciprocal axes of the conventional cell.", "Our tests of these vibrations against measurement had no crystal with a partly filled 4f shell in the core.", "The remaining notes are on the crystal's structure and ground state.", "Pr is calculated as trivalent, with its 4f electrons held in the core, so their moment and levels are left out. Its PAW file is pslibrary's, regenerated with an added f projector that was set by agreement with VASP.", "Pr's filled 4f level can really lie above the anions' bands, and narrow the gap greatly.", "The gap in r²SCAN is usually too narrow, unless a real 4f level lies inside it."], "structure": {"cell": {"a": 11.631, "b": 6.591, "c": 8.531, "beta": 115.26}, "sites": [["Li", "4e", 0, 0.0947, 0.25], ["Pr", "8f", 0.2133, 0.4953, 0.3322], ["C", "8f", 0.0241, 0.2504, 0.9528], ["N", "8f", 0.086, 0.2017, 0.6331], ["N", "8f", 0.1364, 0.2997, 0.0362], ["F", "4e", 0, 0.3929, 0.25], ["F", "8f", 0.1862, 0.1227, 0.3654]], "relaxed_in": "r²SCAN", "starting_structure": "a calculated one from the Materials Project"}, "values": {"conductivity_W_per_m_K": 2.5, "conductivity_by_axis_W_per_m_K": {"a": 2.3, "b": 2.5, "c": 2.4}, "principal_conductivities_W_per_m_K": [2.1, 2.5, 2.8], "isotopically_pure_conductivity_W_per_m_K": 2.5, "conductivity_in_100_nm_grains_W_per_m_K": 2.1, "conductivity_by_axis_within_one_100_nm_grain_W_per_m_K": {"a": 2.0, "b": 2.1, "c": 2.0}, "frequency_below_which_heat_is_carried_in_100_nm_grains_cm-1": {"50%": 64, "90%": 156}, "percent_of_heat_by_the_lowest_three_branches_in_100_nm_grains": 71, "lattice_thermal_diffusivity_mm2_per_s": 1.0, "isochoric_heat_capacity_MJ_per_m3_K": 2.49, "heat_carriers": {"median_free_path_nm": 14, "median_speed_km_per_s": 2.9, "median_lifetime_ps": 4.7, "percent_of_heat_capacity_that_carries_half_the_heat": 0.76}, "frequency_below_which_heat_is_carried_cm-1": {"50%": 60, "90%": 131}, "percent_of_heat_by_frequency_cm-1": {"0 to 25": 5, "25 to 50": 34, "50 to 75": 29, "75 to 100": 14, "100 to 125": 8, "125 to 150": 2, "150 to 175": 2, "175 to 200": 1, "200 to 225": 1, "over 225": 5}, "percent_of_heat_by_branch": {"1": 22, "2": 29, "3": 26, "4": 5, "5": 4, "6": 2, "7 to 72": 13}, "modes_that_carry_the_most_heat": [{"branch": 3, "at": "q = (0, 1/7, 1/5)", "equivalent_wavevectors": 4, "frequency_cm-1": 64, "speed_km_per_s": 5.4, "lifetime_ps": 8.6, "percent_of_heat": 5.0}, {"branch": 3, "at": "q = (0, 0, 1/5)", "equivalent_wavevectors": 2, "frequency_cm-1": 47, "speed_km_per_s": 5.4, "lifetime_ps": 14, "percent_of_heat": 4.8}, {"branch": 2, "at": "q = (0, 1/7, 0)", "equivalent_wavevectors": 2, "frequency_cm-1": 24, "speed_km_per_s": 3.2, "lifetime_ps": 35, "percent_of_heat": 3.5}, {"branch": 1, "at": "q = (0, 0, 1/5)", "equivalent_wavevectors": 2, "frequency_cm-1": 28, "speed_km_per_s": 3.2, "lifetime_ps": 25, "percent_of_heat": 3.2}, {"branch": 3, "at": "q = (0, 1/7, 0)", "equivalent_wavevectors": 2, "frequency_cm-1": 39, "speed_km_per_s": 5.3, "lifetime_ps": 11, "percent_of_heat": 2.9}, {"branch": 3, "at": "q = (1/3, 0, 0)", "equivalent_wavevectors": 2, "frequency_cm-1": 73, "speed_km_per_s": 6.3, "lifetime_ps": 4.8, "percent_of_heat": 2.6}, {"branch": 2, "at": "q = (0, 0, 1/5)", "equivalent_wavevectors": 2, "frequency_cm-1": 29, "speed_km_per_s": 3.5, "lifetime_ps": 17, "percent_of_heat": 2.4}, {"branch": 2, "at": "q = (1/3, 1/7, −1/5)", "equivalent_wavevectors": 4, "frequency_cm-1": 43, "speed_km_per_s": 3.4, "lifetime_ps": 8.7, "percent_of_heat": 2.2}], "heat_capacity_weighted_anharmonic_linewidth_percent_of_frequency": 4.0, "cubic_forces_at_classical_thermal_displacements_percent_of_harmonic": 15, "four_phonon_percent_of_heat_carrying_phonons_scattering": 16, "tunnelling_percent_of_conductivity": 20}, "ground_state": {"method": "r²SCAN", "program": "our DFT code", "energy_above_hull_meV_per_atom": 0, "magnetic_order_without_4f_moments": "none"}, "notes_on_the_results": {"notes": ["The isotopes' scattering is by Tamura's formula, with each atom's density of modes from our own sum over 13,888 wavevectors, in place of phono3py's widths.", "The four-phonon rates are our own sum of the golden rule. Beside the quartic constants, their amplitude has the cubic ones in second order, which cancel much of the quartic term where stiff bonds swing.", "Resonances, which the three-phonon rates already count, are subtracted from the four-phonon ones, and a rate that then falls below zero is set to zero.", "The direction of the lowest principal value lies 24° from a.", "The conductivity along a may not be converged, since the mesh of phonons has no more wavevectors along a than the coarser one that checks it.", "The conductivity would be 16% higher without four-phonon scattering, and unchanged in the relaxation-time approximation.", "Our own correction for the longest sound waves, which phono3py's mesh samples poorly, gives 14% of the conductivity.", "The grains' walls are taken to scatter every phonon. The conductivity in grains includes 0.51 W/(m K) of tunnelling, which was calculated again with the walls' scattering added to the modes' widths. The values by axis within one grain include tunnelling.", "Tunnelling isn't calculated again for the mean values without four-phonon scattering and with one isotope of each element, but is held at 0.51 W/(m K).", "By the fitted force constants, the lowest optical mode at Γ is 99 cm⁻¹, moving the atoms mostly along a, with 81% of its kinetic energy on Pr; and the lowest mode of the waves that double the cell, at the zone-boundary point q = (1, 0, 0), is 47 cm⁻¹, with 53% of its kinetic energy on Pr, 22% on N (18% on N1) and 16% on F (16% on F2). A mode can be low because its atoms are heavy, so these shares needn't show which atom is held most loosely.", "A separate calculation of its harmonic spectrum, by frozen waves, found no imaginary mode at its own wavevectors."]}, "run_times": {"this_property": ["Drawing of randomly displaced supercells: 4 s on 4 vCPUs (Intel Xeon).", "Our DFT code, r²SCAN single point, 68 runs: from 7 s (72 atoms, 2×2×2 k-mesh) to 27 s (120 atoms, 6 k-points) on 16 vCPUs, summing to 17 min.", "Our DFT code, r²SCAN single point, 6 runs (72 atoms, 4 k-points): 19 to 22 s each on 4 vCPUs (AMD EPYC), summing to 2.0 min.", "Our DFT code, r²SCAN DFPT permittivity and Born charges with their ground state (24 atoms, 30 k-points, 240-point k-mesh for the field's response in a reduced basis): 5.2 min on 16 vCPUs (AMD EPYC).", "phono3py and our own script, phonon Boltzmann transport with three-phonon scattering and randomly sampled four-phonon processes, after a fit of force constants to given forces (24 atoms, 210 three-phonon q-points): 15 min on 16 vCPUs (AMD EPYC).", "Together these used 10 vCPU-hours."]}}